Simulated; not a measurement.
{"formula": "Ca3MgO4", "space_group": "Cmmm", "property": "lattice thermal conductivity", "of": {"temperature_K": 600}, "method": {"name": "the phonons' Boltzmann equation with three-phonon, four-phonon and isotope scattering, and wave-like tunnelling between branches, on forces from r²SCAN", "program": "The DFT code, phono3py 4.13 and FourPhonon 1.3, with our own scripts for the force constants", "known_error": "In our tests near 300 K, some in PBEsol, crystals that were too anharmonic for this method or had imaginary modes came out at 0.3 to 4 times the measured value."}, "notes": ["Ca and Mg are ordered here on sites with like surroundings, over which a real sample may mix them at random. The conductivity is the ordered model's. Scattering by disorder is left out, so the disordered alloy's may be several times lower, above all where it mixes unlike masses.", "An element's sites are numbered in the order in which the structure lists them.", "Wavevectors q are in the reciprocal axes of the conventional cell.", "The remaining notes are on the crystal's structure and ground state.", "The gap in r²SCAN is typically 20 to 30% too narrow, by our tests."], "caution": "Some of these results are doubtful; see the notes after them.", "values": {"conductivity_W_per_m_K": null}, "structure": {"cell": {"a": 6.602, "b": 9.329, "c": 3.302}, "sites": [["Ca", "2a", 0, 0, 0], ["Ca", "4f", 0.25, 0.25, 0.5], ["Mg", "2b", 0.5, 0, 0], ["O", "4h", 0.2641, 0, 0.5], ["O", "4i", 0, 0.2577, 0]], "relaxed_in": "r²SCAN", "starting_structure": "a calculated one from the Alexandria database"}, "ground_state": {"method": "r²SCAN", "program": "dft", "energy_above_hull_meV_per_atom": 85, "magnetic_order": "none"}, "notes_on_the_results": {"notes": ["The conductivity isn't settled, since at 600 K the calculated widths of its phonons are on average 10.9% of their frequencies, and we trust this perturbation theory only up to 8%. Without four-phonon scattering, whose calculated rates are unsure once they are so high, the mean width would be 4.3%. The fitted force constants give no imaginary phonon.", "The solution itself came to 3.28 W/(m K), as a mean over directions. That and the figures below may be far off, and count as no values. In our tests, crystals that were too anharmonic mostly came out at 0.4 to 0.9 times their measured conductivities, but CuI at 4 times. The force constants were fitted to the forces in 140 randomly displaced supercells, with Born charges found by perturbation theory with r²SCAN.", "By direction, the solution came to 3.31 W/(m K) along a, 3.23 along b and 3.31 along c.", "The heat capacity is 3.10 MJ/(m³ K). In displacements as large as classical thermal motion's, the cubic forces are 19% of the harmonic ones. The strongest bonds set that figure, which says little of a loosely held atom. Over all the modes, most of which carry little heat, the phonons' widths are on average 10.9% of their frequencies, and would be 4.3% without four-phonon scattering. Four-phonon collisions make 36% of the scattering of those that carry the heat.", "Half of the heat is carried by phonons below 99 cm⁻¹, and nine tenths below 343, in a spectrum that reaches 606. Half is carried by free paths of over 11 nm, in modes that hold 0.55% of the heat capacity. Half is carried by phonons that are faster than 4.7 km/s, and half by those that live longer than 1.9 ps. These medians follow whichever modes still carry the heat, so more scattering can raise them.", "By frequency, in steps of 50 cm⁻¹ from zero, the shares of the heat are 26, 24, 17, 7, 4, 5, 8, 3 and 1%, with 5% above 450. By branch, counted from the lowest at each wavevector, the first 6 carry 15, 43, 11, 2, 2 and 1%, and the other 18 together 26%.", "These are the 8 modes with the largest shares of the heat on this mesh of 1,530 wavevectors, each with its number of equivalent wavevectors, its frequency, speed and lifetime, and their joint share: branch 1 at q = (0, 1/5, 0), ×2, 36 cm⁻¹, 4.9 km/s, 41 ps, 4.6%; branch 2 at q = (0, 0, 1/17), ×2, 30 cm⁻¹, 5.1 km/s, 47 ps, 4.3%; branch 2 at q = (0, 1/5, 0), ×2, 36 cm⁻¹, 5.0 km/s, 31 ps, 3.6%; branch 2 at q = (1/9, 0, 0), ×2, 29 cm⁻¹, 5.1 km/s, 38 ps, 3.3%; branch 1 at q = (1/9, 0, 1/17), ×4, 41 cm⁻¹, 5.0 km/s, 21 ps, 3.1%; branch 2 at q = (1/9, 0, 1/17), ×4, 41 cm⁻¹, 5.0 km/s, 16 ps, 2.5%; branch 2 at q = (1/9, 1/5, 1/17), ×8, 55 cm⁻¹, 5.0 km/s, 8.0 ps, 2.5%; branch 3 at q = (0, 1/5, 1/17), ×4, 77 cm⁻¹, 8.2 km/s, 3.6 ps, 1.7%. The modes nearest Γ also stand for the longer waves that the mesh misses, so their shares, and those of the lowest frequencies, depend on the mesh. The four-phonon rates are sampled at random, so the lifetime and share of a mode that is scattered mostly that way can be far off.", "It would be 72% higher without four-phonon scattering, the same with one isotope of each element, and the same by relaxation times. The rise without four-phonon scattering is more than those collisions' share suggests, partly since it rests on modes with little other scattering, which are sampled coarsely. Tunnelling between modes gives 22% of it, or 0.73 W/(m K), which is left out of the shares of the heat above. Our own correction for the longest sound waves, which phono3py's mesh samples poorly, gives 10% of the conductivity. In grains of 100 nm, whose walls scatter every phonon, it is 2.67 W/(m K), or 81% as much. Of the heat in those grains, tunnelling aside, half is carried below 123 cm⁻¹ and nine tenths below 362, and the lowest three branches carry 60%. With the bulk crystal's tunnelling, the conductivity within such a grain is 2.75 W/(m K) along a, 2.56 along b and 2.71 along c. Tunnelling isn't calculated again for the mean values without four-phonon scattering, with one isotope of each element and in grains, but is held at 0.73 W/(m K).", "By the fitted force constants, the lowest optical mode at Γ is 134 cm⁻¹, moving the atoms mostly along c, with 63% of its kinetic energy on Mg, 23% on Ca (22% on Ca1) and 14% on O (14% on O1); and the lowest mode of the waves that double the cell, at q = (1/2, 1/2, 0), is 120 cm⁻¹, moving the atoms mostly along c, with 70% of its kinetic energy on Ca (50% on Ca1 and 20% on Ca2) and 30% on O (27% on O1).", "At 600 K its phonons are strongly damped. Heat then also shifts their frequencies, which is left out, and can change the value by a third or more.", "A separate calculation of its harmonic spectrum, by frozen waves, found no imaginary mode at its own wavevectors."]}, "run_times": {"this_property": ["Drawing of randomly displaced supercells: 2 s on 4 vCPUs (Intel Xeon).", "r²SCAN single point, 144 runs: from 7 s (24 atoms, 2×2×2 k-mesh) to 29 s (40 atoms, 12 k-points) on 4 vCPUs (AMD EPYC), summing to 36 min.", "r²SCAN DFPT permittivity and Born charges with their ground state (8 atoms, 96 k-points, further k-points of its own for the field's response): 13 s on 4 vCPUs (AMD EPYC).", "phono3py and FourPhonon, phonon Boltzmann transport with three-phonon scattering and randomly sampled four-phonon processes, after a fit of force constants to given forces (8 atoms, 1,530 three-phonon q-points): 4.3 min on 16 vCPUs (Intel Xeon).", "Together these used 3.6 vCPU-hours."]}}